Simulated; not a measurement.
{"material": "amorphous Si₁O₁.₂₂N₀.₅₂ on Si", "family": "amorphous insulators on silicon, germanium and other cubic channels", "design": {"channel": "Si", "host": "Si", "guest": "Si", "share": 0.2, "nitrogen": 0.3}, "what": "one periodic stack of amorphous Si₁O₁.₂₂N₀.₅₂ and Si(001), with two interfaces", "formula": "N30O71Si138", "method": "A stack is periodic, with two abrupt interfaces on Si(001), and has no native oxide, interlayer, hydrogen or fixed charge. The insulator has just enough extra anions to take the electrons of the faces' cut bonds. The insulator was melted and quenched between the faces by the learned potential PET-MAD, with every mass set to 25 u, under restraints that keep the channel whole, its back bonds free of anions, the anions apart and the film unpolarised. Then r²SCAN relaxed it for up to about eight steps at one k-point, with the channel's inner planes held, and lined up the two sides by the potentials at their atoms. The insulator's edges are medians over 6 cells of the glass alone, which PET-MAD quenched and r²SCAN relaxed. They are from PBE0 with 1/ε∞ of exact exchange, in one snapshot of PET-MAD's zero-point and 300 K vibrations. The channel's edges are HSE06's at r²SCAN's lattice, with the valence edge raised as spin–orbit coupling raises r²SCAN's. The code is our DFT code, but for the channel's lattice and spin–orbit shift and the glass's ε∞, which are VASP's.", "check_against_measurements": {"summary": "This method failed its check, against internal photoemission from one group on 12 channels and photoemission from seven groups on silicon. Between channels, a change in the insulator's conduction edge over the channel's valence edge was 0.68 eV off (root mean square), where 0.5 was allowed and predicting no change gives 0.70. A change of insulator was 0.69 eV off for electrons, against 0.64, and 0.87 for holes, against 0.92. Without silica, both were about twice as far off as predicting no change. Against internal photoemission, the conduction edges of insulators other than silica lay 0.5 eV too low on silicon, on average, and 0.5 eV too high on germanium. Barriers for holes were 0.7 eV too high on average, and Al₂O₃'s and HfO₂'s on silicon 0.9 to 2.3 eV too high. Nine of the alloy channels weren't compared, SiGe among them. The channel's gap, which the barrier for electrons subtracts, is unchecked, as are the density, the permittivity and the bonds.", "properties": {}}, "caveats": ["The potential feels no long-range field, and it sets where the ions near the interface end up, and so the interface's dipole. Melting eight pairs again in r²SCAN moved their mean barriers by up to 0.7 eV, and the standard errors leave that out.", "A stack has a gap if r²SCAN gives it over 0.3 eV at its one k-point. The others are averaged in, and the mean is unsound if they are the majority.", "By our own rule, a cell is partly crystallised if its cations' strongest Bragg peak is over half a perfect crystal's. Glassy ones have 0.15 to 0.4 of it, and some lie between.", "The hybrid's gaps of these glasses can miss those of real films by about 2 eV either way. Silica's is 9.9 eV against a measured 8.9 (Afanas'ev and Stesmans, 2000)."], "against_photoemission": "This very pair wasn't compared. In the check's SiO₂ on Si, the insulator's conduction edge over the channel's valence edge is 0.11 eV below the median of 3 series of measurements (whose values span 0.2 eV), and the barrier for holes is 1.13 eV above the median of 5 series of measurements (whose values span 0.5 eV). Nitrogen moves the valence edge, and this design may miss by another amount.", "this_stack": {"electron_barrier_ev": 1.189, "hole_barrier_ev": 4.269, "r2scan_gap_at_one_k_point_ev": 0.525}, "mean_of_all_stacks": {"electron_barrier_ev": 2.329, "hole_barrier_ev": 3.129, "percent_with_a_gap": 60.0}, "partly_crystallised": false, "strongest_bragg_peak_of_the_cations": 0.23, "mean_atom_of_the_channel_faces": {"bonds_to_insulator_anions": 1.938, "bonds_to_insulator_cations": 0.0, "bonds_along_the_face": 0.0, "share_with_under_four_bonds": 0.188}, "largest_force_left_ev_angstrom": 0.137, "quench_ps": 13.8, "structure_from_learned_potential": {"lattice_angstrom": [[10.88, 0.0, 0.0], [0.0, 10.88, 0.0], [0.0, 0.0, 32.826]], "sites_fractional": [["Si", 0.9879, 0.0056, 0.4121], ["Si", 0.2074, 0.212, 0.4124], ["Si", 0.9831, 0.4553, 0.4205], ["Si", 0.2603, 0.7513, 0.4048], ["Si", 0.4497, 0.9707, 0.4203], ["Si", 0.7719, 0.256, 0.4095], ["Si", 0.5121, 0.5151, 0.4209], ["Si", 0.7816, 0.782, 0.3975], ["Si", 0.1193, 0.3681, 0.3721], ["Si", 0.3677, 0.1187, 0.3748], ["Si", 0.1168, 0.874, 0.3721], ["Si", 0.3833, 0.6145, 0.371], ["Si", 0.6204, 0.3735, 0.3776], ["Si", 0.8748, 0.1235, 0.3661], ["Si", 0.6092, 0.8829, 0.3745], ["Si", 0.882, 0.6071, 0.3761], ["Si", 0.0, 0.2502, 0.3284], ["Si", 0.2461, 0.9971, 0.3312], ["Si", 0.9975, 0.7436, 0.3321], ["Si", 0.2482, 0.4943, 0.3319], ["Si", 0.4961, 0.2479, 0.3343], ["Si", 0.7425, 0.9969, 0.3305], ["Si", 0.502, 0.7483, 0.3309], ["Si", 0.7458, 0.4962, 0.3334], ["Si", 0.125, 0.125, 0.29], ["Si", 0.375, 0.375, 0.29], ["Si", 0.125, 0.625, 0.29], ["Si", 0.375, 0.875, 0.29], ["Si", 0.625, 0.125, 0.29], ["Si", 0.875, 0.375, 0.29], ["Si", 0.625, 0.625, 0.29], ["Si", 0.875, 0.875, 0.29], ["Si", 0.0, 0.0, 0.2486], ["Si", 0.25, 0.25, 0.2486], ["Si", 0.0, 0.5, 0.2486], ["Si", 0.25, 0.75, 0.2486], ["Si", 0.5, 0.0, 0.2486], ["Si", 0.75, 0.25, 0.2486], ["Si", 0.5, 0.5, 0.2486], ["Si", 0.75, 0.75, 0.2486], ["Si", 0.125, 0.375, 0.2071], ["Si", 0.375, 0.125, 0.2071], ["Si", 0.125, 0.875, 0.2071], ["Si", 0.375, 0.625, 0.2071], ["Si", 0.625, 0.375, 0.2071], ["Si", 0.875, 0.125, 0.2071], ["Si", 0.625, 0.875, 0.2071], ["Si", 0.875, 0.625, 0.2071], ["Si", 0.0, 0.25, 0.1657], ["Si", 0.25, 0.0, 0.1657], ["Si", 0.0, 0.75, 0.1657], ["Si", 0.25, 0.5, 0.1657], ["Si", 0.5, 0.25, 0.1657], ["Si", 0.75, 0.0, 0.1657], ["Si", 0.5, 0.75, 0.1657], ["Si", 0.75, 0.5, 0.1657], ["Si", 0.125, 0.125, 0.1243], ["Si", 0.375, 0.375, 0.1243], ["Si", 0.125, 0.625, 0.1243], ["Si", 0.375, 0.875, 0.1243], ["Si", 0.625, 0.125, 0.1243], ["Si", 0.875, 0.375, 0.1243], ["Si", 0.625, 0.625, 0.1243], ["Si", 0.875, 0.875, 0.1243], ["Si", 0.0043, 0.9989, 0.0801], ["Si", 0.2546, 0.2469, 0.0822], ["Si", 0.9894, 0.5107, 0.0844], ["Si", 0.2498, 0.7538, 0.0818], ["Si", 0.5047, 0.0027, 0.0798], ["Si", 0.7498, 0.2516, 0.0854], ["Si", 0.4963, 0.5076, 0.0813], ["Si", 0.7459, 0.7575, 0.0783], ["Si", 0.118, 0.38, 0.0493], ["Si", 0.3981, 0.1445, 0.0377], ["Si", 0.1492, 0.8906, 0.0362], ["Si", 0.3649, 0.6277, 0.0373], ["Si", 0.6395, 0.3887, 0.0457], ["Si", 0.867, 0.1273, 0.0435], ["Si", 0.626, 0.8865, 0.0318], ["Si", 0.8811, 0.6391, 0.0369], ["Si", 0.9785, 0.2765, 0.0085], ["Si", 0.3028, 0.0144, 0.9898], ["Si", 0.0456, 0.7352, 0.9989], ["Si", 0.2135, 0.5, 0.001], ["Si", 0.545, 0.2687, 0.997], ["Si", 0.734, 0.0531, 0.9913], ["Si", 0.473, 0.7691, 0.9934], ["Si", 0.7782, 0.4826, 0.999], ["O", 0.4979, 0.3894, 0.9674], ["O", 0.4955, 0.5321, 0.9028], ["O", 0.4035, 0.1429, 0.6725], ["Si", 0.2954, 0.3369, 0.7365], ["Si", 0.1914, 0.718, 0.6902], ["O", 0.6334, 0.7276, 0.5081], ["Si", 0.2802, 0.177, 0.8127], ["Si", 0.0777, 0.4913, 0.7171], ["N", 0.0675, 0.6543, 0.7139], ["Si", 0.7878, 0.3437, 0.5987], ["O", 0.0507, 0.2813, 0.6053], ["Si", 0.5628, 0.4852, 0.5993], ["N", 0.6829, 0.4499, 0.7236], ["N", 0.2307, 0.7492, 0.5874], ["Si", 0.6941, 0.4625, 0.8316], ["Si", 0.4202, 0.9955, 0.511], ["O", 0.8841, 0.8743, 0.4122], ["N", 0.8244, 0.8523, 0.8172], ["Si", 0.9487, 0.5369, 0.6439], ["O", 0.8041, 0.8805, 0.5439], ["O", 0.1995, 0.6571, 0.438], ["O", 0.3493, 0.7303, 0.9033], ["N", 0.4143, 0.0945, 0.8191], ["Si", 0.3644, 0.8768, 0.9114], ["N", 0.1613, 0.8628, 0.6661], ["Si", 0.8349, 0.3849, 0.7569], ["N", 0.3836, 0.8903, 0.9641], ["N", 0.0195, 0.0325, 0.905], ["Si", 0.7867, 0.0589, 0.4716], ["Si", 0.1841, 0.2548, 0.9486], ["Si", 0.9452, 0.4989, 0.841], ["N", 0.6356, 0.1621, 0.9773], ["N", 0.7416, 0.045, 0.599], ["N", 0.7182, 0.4864, 0.949], ["Si", 0.7757, 0.9981, 0.8079], ["Si", 0.1979, 0.3871, 0.8641], ["O", 0.2628, 0.2136, 0.7628], ["O", 0.3936, 0.6788, 0.5234], ["Si", 0.7128, 0.5306, 0.6805], ["N", 0.8383, 0.2482, 0.9095], ["O", 0.8684, 0.2466, 0.7396], ["O", 0.0045, 0.8177, 0.9598], ["Si", 0.1263, 0.9964, 0.8685], ["O", 0.256, 0.4774, 0.4984], ["Si", 0.8372, 0.0222, 0.557], ["Si", 0.3576, 0.4868, 0.6623], ["O", 0.8608, 0.4665, 0.6121], ["O", 0.236, 0.3846, 0.968], ["N", 0.4716, 0.0248, 0.4656], ["N", 0.9419, 0.485, 0.7417], ["O", 0.7139, 0.9268, 0.4721], ["O", 0.0267, 0.0356, 0.7268], ["N", 0.2881, 0.997, 0.6023], ["Si", 0.8009, 0.7041, 0.8035], ["O", 0.4268, 0.4661, 0.6182], ["O", 0.2555, 0.9749, 0.7309], ["O", 0.4691, 0.5284, 0.6918], ["N", 0.6798, 0.6243, 0.8231], ["Si", 0.5326, 0.5922, 0.8084], ["Si", 0.3802, 0.6016, 0.882], ["O", 0.2628, 0.5113, 0.8805], ["Si", 0.1664, 0.5862, 0.4795], ["Si", 0.5981, 0.0325, 0.5802], ["Si", 0.7955, 0.4029, 0.9116], ["O", 0.3039, 0.74, 0.7222], ["O", 0.6145, 0.9914, 0.8126], ["O", 0.0767, 0.43, 0.8378], ["Si", 0.1581, 0.3644, 0.49], ["O", 0.1562, 0.6949, 0.5133], ["Si", 0.4946, 0.0188, 0.7829], ["N", 0.5596, 0.9483, 0.5404], ["N", 0.9342, 0.6529, 0.8284], ["O", 0.6444, 0.3648, 0.5881], ["O", 0.8714, 0.3563, 0.428], ["O", 0.0312, 0.6329, 0.6181], ["Si", 0.1466, 0.0041, 0.6986], ["Si", 0.3522, 0.1194, 0.5833], ["O", 0.2865, 0.3134, 0.8327], ["O", 0.1273, 0.6143, 0.9827], ["N", 0.8439, 0.022, 0.9527], ["O", 0.3679, 0.1191, 0.5342], ["O", 0.5004, 0.1235, 0.5979], ["N", 0.2943, 0.3507, 0.6824], ["Si", 0.5255, 0.4826, 0.7352], ["N", 0.8273, 0.1066, 0.8377], ["Si", 0.9949, 0.2295, 0.5622], ["Si", 0.8886, 0.0976, 0.7281], ["N", 0.828, 0.4183, 0.8084], ["O", 0.5105, 0.6107, 0.7603], ["Si", 0.5034, 0.0575, 0.6935], ["N", 0.0385, 0.2171, 0.9641], ["Si", 0.6771, 0.8651, 0.5157], ["O", 0.8584, 0.2904, 0.5591], ["N", 0.0556, 0.475, 0.4671], ["O", 0.7852, 0.256, 0.6386], ["Si", 0.1783, 0.6142, 0.6098], ["Si", 0.2256, 0.8761, 0.6183], ["Si", 0.2751, 0.7595, 0.5357], ["O", 0.8897, 0.3856, 0.989], ["O", 0.2463, 0.9474, 0.893], ["O", 0.7192, 0.1646, 0.4451], ["O", 0.1687, 0.1272, 0.6714], ["N", 0.8451, 0.6089, 0.6773], ["O", 0.4583, 0.9141, 0.6923], ["O", 0.5605, 0.44, 0.8103], ["O", 0.0699, 0.8769, 0.8438], ["O", 0.6267, 0.0786, 0.6682], ["O", 0.1096, 0.1025, 0.4169], ["Si", 0.2829, 0.2151, 0.6567], ["Si", 0.527, 0.6206, 0.5127], ["O", 0.8892, 0.8183, 0.895], ["O", 0.1687, 0.0978, 0.8337], ["Si", 0.7548, 0.1131, 0.6475], ["O", 0.1726, 0.2884, 0.9002], ["O", 0.5372, 0.6522, 0.9674], ["O", 0.3091, 0.8944, 0.519], ["O", 0.9288, 0.0435, 0.4584], ["O", 0.7812, 0.1016, 0.5192], ["N", 0.2893, 0.2483, 0.6047], ["Si", 0.9414, 0.8032, 0.8492], ["N", 0.1159, 0.2946, 0.535], ["O", 0.1894, 0.4411, 0.7443], ["O", 0.6891, 0.4018, 0.8758], ["O", 0.4342, 0.3738, 0.7493], ["O", 0.5243, 0.0931, 0.7412], ["Si", 0.748, 0.1684, 0.8748], ["O", 0.0421, 0.4469, 0.67], ["O", 0.4772, 0.9333, 0.8836], ["O", 0.8145, 0.7006, 0.7532], ["O", 0.1958, 0.4843, 0.586], ["O", 0.9741, 0.079, 0.5635], ["O", 0.9029, 0.4839, 0.8886], ["O", 0.3612, 0.8481, 0.4221], ["O", 0.4186, 0.6353, 0.8351], ["N", 0.5307, 0.5423, 0.4685], ["O", 0.4407, 0.884, 0.7709], ["Si", 0.5183, 0.0553, 0.8584], ["Si", 0.5597, 0.5137, 0.9474], ["Si", 0.9369, 0.1428, 0.9323], ["O", 0.2652, 0.1281, 0.9565], ["Si", 0.3645, 0.8722, 0.7291], ["O", 0.5624, 0.5582, 0.5571], ["O", 0.799, 0.0238, 0.7586], ["O", 0.6418, 0.5441, 0.6383], ["N", 0.6001, 0.1575, 0.8807], ["Si", 0.9134, 0.6328, 0.725], ["N", 0.2515, 0.6067, 0.6565], ["Si", 0.9367, 0.9141, 0.9298], ["O", 0.8559, 0.0718, 0.6801], ["O", 0.2209, 0.2706, 0.4582], ["Si", 0.176, 0.3362, 0.5834]]}, "structure_after_r2scan": {"lattice_angstrom": [[10.88, 0.0, 0.0], [0.0, 10.88, 0.0], [0.0, 0.0, 32.826]], "sites_fractional": [["Si", 0.9878, 0.0048, 0.4144], ["Si", 0.2057, 0.2082, 0.4134], ["Si", 0.9807, 0.4528, 0.4204], ["Si", 0.2617, 0.7513, 0.4059], ["Si", 0.4516, 0.9675, 0.4205], ["Si", 0.7712, 0.2561, 0.4104], ["Si", 0.5102, 0.5135, 0.4205], ["Si", 0.7879, 0.7832, 0.3985], ["Si", 0.1184, 0.3647, 0.3732], ["Si", 0.3674, 0.1167, 0.3763], ["Si", 0.117, 0.8732, 0.3733], ["Si", 0.3816, 0.6149, 0.371], ["Si", 0.6203, 0.3721, 0.378], ["Si", 0.8749, 0.1224, 0.3679], ["Si", 0.6124, 0.8809, 0.3755], ["Si", 0.8823, 0.6061, 0.3768], ["Si", 0.9986, 0.2485, 0.3289], ["Si", 0.2457, 0.9966, 0.3317], ["Si", 0.9985, 0.7441, 0.3324], ["Si", 0.2468, 0.4925, 0.3321], ["Si", 0.4946, 0.2463, 0.3344], ["Si", 0.7435, 0.9975, 0.3309], ["Si", 0.5027, 0.7484, 0.3311], ["Si", 0.7457, 0.496, 0.3335], ["Si", 0.125, 0.125, 0.29], ["Si", 0.375, 0.375, 0.29], ["Si", 0.125, 0.625, 0.29], ["Si", 0.375, 0.875, 0.29], ["Si", 0.625, 0.125, 0.29], ["Si", 0.875, 0.375, 0.29], ["Si", 0.625, 0.625, 0.29], ["Si", 0.875, 0.875, 0.29], ["Si", 0.0, 0.0, 0.2486], ["Si", 0.25, 0.25, 0.2486], ["Si", 0.0, 0.5, 0.2486], ["Si", 0.25, 0.75, 0.2486], ["Si", 0.5, 0.0, 0.2486], ["Si", 0.75, 0.25, 0.2486], ["Si", 0.5, 0.5, 0.2486], ["Si", 0.75, 0.75, 0.2486], ["Si", 0.125, 0.375, 0.2071], ["Si", 0.375, 0.125, 0.2071], ["Si", 0.125, 0.875, 0.2071], ["Si", 0.375, 0.625, 0.2071], ["Si", 0.625, 0.375, 0.2071], ["Si", 0.875, 0.125, 0.2071], ["Si", 0.625, 0.875, 0.2071], ["Si", 0.875, 0.625, 0.2071], ["Si", 0.0, 0.25, 0.1657], ["Si", 0.25, 0.0, 0.1657], ["Si", 0.0, 0.75, 0.1657], ["Si", 0.25, 0.5, 0.1657], ["Si", 0.5, 0.25, 0.1657], ["Si", 0.75, 0.0, 0.1657], ["Si", 0.5, 0.75, 0.1657], ["Si", 0.75, 0.5, 0.1657], ["Si", 0.125, 0.125, 0.1243], ["Si", 0.375, 0.375, 0.1243], ["Si", 0.125, 0.625, 0.1243], ["Si", 0.375, 0.875, 0.1243], ["Si", 0.625, 0.125, 0.1243], ["Si", 0.875, 0.375, 0.1243], ["Si", 0.625, 0.625, 0.1243], ["Si", 0.875, 0.875, 0.1243], ["Si", 0.0049, 0.9977, 0.0809], ["Si", 0.2556, 0.2448, 0.083], ["Si", 0.9901, 0.5092, 0.0848], ["Si", 0.2501, 0.7526, 0.0821], ["Si", 0.5044, 0.002, 0.0801], ["Si", 0.7508, 0.251, 0.086], ["Si", 0.496, 0.5075, 0.0821], ["Si", 0.7455, 0.7569, 0.079], ["Si", 0.1174, 0.3752, 0.0506], ["Si", 0.3978, 0.1439, 0.0382], ["Si", 0.147, 0.8885, 0.0368], ["Si", 0.3634, 0.6239, 0.038], ["Si", 0.638, 0.3882, 0.0468], ["Si", 0.8674, 0.1238, 0.0445], ["Si", 0.6252, 0.8836, 0.0324], ["Si", 0.8797, 0.6377, 0.0378], ["Si", 0.9771, 0.2734, 0.0101], ["Si", 0.3018, 0.011, 0.9918], ["Si", 0.0438, 0.7324, 0.0007], ["Si", 0.2114, 0.4967, 0.003], ["Si", 0.5444, 0.2665, 0.9992], ["Si", 0.733, 0.0498, 0.9938], ["Si", 0.4718, 0.7653, 0.9954], ["Si", 0.7779, 0.4803, 0.001], ["O", 0.4967, 0.3867, 0.9691], ["O", 0.4941, 0.5288, 0.9045], ["O", 0.4056, 0.1388, 0.6745], ["Si", 0.2952, 0.3294, 0.7372], ["Si", 0.1888, 0.7106, 0.6919], ["O", 0.631, 0.7237, 0.5094], ["Si", 0.2791, 0.17, 0.8138], ["Si", 0.076, 0.4842, 0.7187], ["N", 0.0655, 0.6472, 0.716], ["Si", 0.7848, 0.335, 0.6], ["O", 0.0507, 0.2712, 0.606], ["Si", 0.5613, 0.4805, 0.5993], ["N", 0.6824, 0.4428, 0.7247], ["N", 0.2303, 0.7432, 0.5893], ["Si", 0.6921, 0.4561, 0.8331], ["Si", 0.4166, 0.9901, 0.5112], ["O", 0.891, 0.8691, 0.4171], ["N", 0.8232, 0.8463, 0.8185], ["Si", 0.9473, 0.5285, 0.6453], ["O", 0.8015, 0.875, 0.5441], ["O", 0.204, 0.6614, 0.4414], ["O", 0.3458, 0.7243, 0.9051], ["N", 0.4136, 0.0877, 0.8199], ["Si", 0.3625, 0.8707, 0.9135], ["N", 0.1603, 0.8565, 0.668], ["Si", 0.8318, 0.379, 0.7579], ["N", 0.3824, 0.8854, 0.9659], ["N", 0.0177, 0.0276, 0.9064], ["Si", 0.7827, 0.0591, 0.4722], ["Si", 0.1822, 0.2516, 0.9502], ["Si", 0.943, 0.4917, 0.8425], ["N", 0.636, 0.1596, 0.9803], ["N", 0.7419, 0.0375, 0.5997], ["N", 0.7174, 0.4826, 0.9507], ["Si", 0.7742, 0.992, 0.8093], ["Si", 0.1972, 0.3812, 0.8652], ["O", 0.2619, 0.2065, 0.7638], ["O", 0.3929, 0.6741, 0.5262], ["Si", 0.711, 0.5217, 0.6806], ["N", 0.8345, 0.2423, 0.9112], ["O", 0.8649, 0.2401, 0.7409], ["O", 0.0023, 0.8115, 0.9606], ["Si", 0.125, 0.9904, 0.8705], ["O", 0.2527, 0.4753, 0.5013], ["Si", 0.8359, 0.0163, 0.5566], ["Si", 0.3567, 0.4803, 0.6631], ["O", 0.859, 0.4558, 0.6146], ["O", 0.2332, 0.3827, 0.9691], ["N", 0.4689, 0.0213, 0.4667], ["N", 0.9405, 0.4783, 0.7434], ["O", 0.7106, 0.9262, 0.4728], ["O", 0.0246, 0.0298, 0.7281], ["N", 0.2979, 0.9902, 0.6076], ["Si", 0.7991, 0.698, 0.8052], ["O", 0.4262, 0.4607, 0.6192], ["O", 0.2516, 0.9663, 0.7334], ["O", 0.4676, 0.5217, 0.6931], ["N", 0.6778, 0.6179, 0.8247], ["Si", 0.5311, 0.5859, 0.8097], ["Si", 0.3793, 0.5967, 0.8834], ["O", 0.2623, 0.5056, 0.8811], ["Si", 0.165, 0.5839, 0.4805], ["Si", 0.5986, 0.0293, 0.5798], ["Si", 0.7921, 0.3971, 0.9134], ["O", 0.2996, 0.7318, 0.7245], ["O", 0.6129, 0.9826, 0.8137], ["O", 0.0753, 0.4246, 0.8394], ["Si", 0.1571, 0.3627, 0.4899], ["O", 0.1527, 0.6887, 0.5163], ["Si", 0.4934, 0.0105, 0.7839], ["N", 0.5562, 0.9425, 0.5414], ["N", 0.9308, 0.6467, 0.8306], ["O", 0.6424, 0.3594, 0.5893], ["O", 0.871, 0.3532, 0.4308], ["O", 0.03, 0.6258, 0.6202], ["Si", 0.1453, 0.9972, 0.7002], ["Si", 0.354, 0.112, 0.5847], ["O", 0.2845, 0.3064, 0.8336], ["O", 0.1243, 0.6104, 0.9847], ["N", 0.8427, 0.0179, 0.9544], ["O", 0.3637, 0.1116, 0.5359], ["O", 0.5031, 0.1214, 0.5985], ["N", 0.2947, 0.3439, 0.6833], ["Si", 0.5249, 0.4752, 0.7363], ["N", 0.8226, 0.1005, 0.8396], ["Si", 0.9941, 0.2228, 0.5623], ["Si", 0.8861, 0.0914, 0.729], ["N", 0.8252, 0.4127, 0.8096], ["O", 0.5098, 0.6034, 0.7615], ["Si", 0.502, 0.0472, 0.6942], ["N", 0.0364, 0.2146, 0.9654], ["Si", 0.6738, 0.8618, 0.5156], ["O", 0.8567, 0.2821, 0.561], ["N", 0.0559, 0.4736, 0.4673], ["O", 0.7776, 0.2482, 0.6403], ["Si", 0.177, 0.6075, 0.6111], ["Si", 0.2285, 0.8696, 0.6204], ["Si", 0.2732, 0.7534, 0.5368], ["O", 0.8879, 0.382, 0.9914], ["O", 0.2447, 0.9421, 0.8951], ["O", 0.7162, 0.1665, 0.4468], ["O", 0.1702, 0.121, 0.6739], ["N", 0.8437, 0.5992, 0.6788], ["O", 0.4523, 0.9053, 0.6935], ["O", 0.5578, 0.4335, 0.8122], ["O", 0.0686, 0.8698, 0.8461], ["O", 0.6261, 0.0621, 0.6691], ["O", 0.1106, 0.0981, 0.4224], ["Si", 0.2837, 0.2076, 0.6577], ["Si", 0.5249, 0.6166, 0.5128], ["O", 0.8846, 0.8151, 0.8964], ["O", 0.1683, 0.0908, 0.8351], ["Si", 0.7523, 0.1035, 0.648], ["O", 0.1722, 0.2835, 0.9014], ["O", 0.538, 0.6498, 0.9689], ["O", 0.3054, 0.89, 0.5217], ["O", 0.9256, 0.0446, 0.4609], ["O", 0.7748, 0.0984, 0.5207], ["N", 0.288, 0.2399, 0.6058], ["Si", 0.9391, 0.7978, 0.8511], ["N", 0.1135, 0.2915, 0.5356], ["O", 0.1892, 0.4338, 0.7452], ["O", 0.686, 0.3957, 0.8773], ["O", 0.4335, 0.3666, 0.7506], ["O", 0.5251, 0.0819, 0.742], ["Si", 0.7439, 0.1628, 0.8767], ["O", 0.041, 0.4398, 0.6718], ["O", 0.4746, 0.9247, 0.8845], ["O", 0.8128, 0.694, 0.7546], ["O", 0.1944, 0.4757, 0.5889], ["O", 0.9732, 0.0719, 0.5637], ["O", 0.9005, 0.4763, 0.89], ["O", 0.3622, 0.8456, 0.425], ["O", 0.418, 0.6304, 0.8364], ["N", 0.526, 0.5401, 0.4688], ["O", 0.4386, 0.8755, 0.7724], ["Si", 0.5159, 0.047, 0.8599], ["Si", 0.5588, 0.5105, 0.9492], ["Si", 0.9356, 0.1381, 0.934], ["O", 0.2622, 0.1244, 0.9584], ["Si", 0.3609, 0.8639, 0.7309], ["O", 0.5614, 0.5534, 0.5575], ["O", 0.798, 0.0173, 0.7599], ["O", 0.6392, 0.5397, 0.6389], ["N", 0.5964, 0.1491, 0.8828], ["Si", 0.9111, 0.6253, 0.7265], ["N", 0.2499, 0.6004, 0.6582], ["Si", 0.9342, 0.9097, 0.9315], ["O", 0.8538, 0.0652, 0.6811], ["O", 0.2241, 0.27, 0.4592], ["Si", 0.1751, 0.3281, 0.5837]]}, "definitions": "The barrier for holes is the channel's valence edge less the insulator's, and that for electrons is the insulator's conduction edge less the channel's. By our own rule, the glass's valence edge passes over one filled level for every 20 anions, which in oxides usually puts it 0.2 to 0.7 eV under the highest, and with nitrogen can put it further. Its conduction edge passes over up to as many empty levels that are spread over fewer than ten atoms.", "run_times": ["r²SCAN and HSE06 on the channel's crystal in our DFT code (8 atoms): 26 s on 16 vCPUs (Intel Xeon).", "melt, quench and vibrations of the glass with PET-MAD, 6 runs (118 atoms): 2,823 to 2,901 s each on 4 vCPUs (AMD EPYC).", "r²SCAN relaxation of the glass in our DFT code, 6 runs (118 atoms): 81 to 374 s each on 16 vCPUs (AMD EPYC, Intel Xeon).", "levels of the glass in our DFT code, once with HSE06 and twice with dielectric-dependent PBE0, 6 runs (118 atoms): 159 to 203 s each on 16 vCPUs (AMD EPYC).", "melt and quench of the insulator on the channel with PET-MAD, 10 runs (239 atoms): 878 to 1,660 s each on 16 vCPUs (AMD EPYC).", "r²SCAN relaxation of the stack in our DFT code, 10 runs (239 atoms): 88 to 274 s each on 16 vCPUs (AMD EPYC, Intel Xeon)."]}